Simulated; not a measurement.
{"formula": "CrV2O6", "space_group": "Pc", "property": "electric field gradients and quadrupole couplings", "method": {"name": "r²SCAN+U (U = 1 eV on Cr and 1 eV on V)", "program": "dft", "known_error": "In our tests on 74 crystals, none a known magnet or with a U, 83 quadrupole couplings lay typically 10% from the measured ones, but small ones can be far off, and in four salts with nearly degenerate d orbitals Fe's Mössbauer splittings were mostly 1.6 to 3 times too large."}, "notes": ["The gradients are for atoms at rest. Vzz is the tensor's principal value of largest size. A coupling is the size of eQVzz/h, for the isotope's tabulated quadrupole moment Q (Stone, IAEA, INDC(NDS)-0833, 2021). A site's number counts its element's sites in the structure's order.", "The gradients are those of the magnetic state, whose order, uneven filling of the orbitals or slight distortion can give a site a gradient or an asymmetry that the structure's symmetry forbids. Where it makes a site's atoms differ, the largest is given. An NQR line leaves out the hyperfine field of that order, which would split it.", "The remaining notes are on the crystal's structure and ground state.", "In our tests on oxides, the gap in r²SCAN with a U missed measured ones by 0.5 eV on average, and was about as often too wide as too narrow.", "r²SCAN+U can choose the wrong magnetic order, or give one to a crystal that really has none.", "With a U, an order of the d orbitals can distort a crystal far more than it really does."], "caution": "Some of these results are doubtful; see the notes after them.", "values": {"sites": {"Cr": {"Vzz_1e21_V_per_m2": -1.27, "asymmetry": 0.54, "isotope": "53Cr", "quadrupole_coupling_size_MHz": 4.61, "highest_NQR_line_MHz": 2.42}, "V1": {"Vzz_1e21_V_per_m2": 8.21, "asymmetry": 0.06, "Vzz_axis": "towards a neighbouring O", "isotope": "51V", "quadrupole_coupling_size_MHz": 10.3, "highest_NQR_line_MHz": 2.21}, "V2": {"Vzz_1e21_V_per_m2": 3.79, "asymmetry": 0.64, "Vzz_axis": "at 36° to its shortest bond (to O)", "isotope": "51V", "quadrupole_coupling_size_MHz": 4.77, "highest_NQR_line_MHz": 0.978}, "O1": {"Vzz_1e21_V_per_m2": -3.36, "asymmetry": 0.52, "isotope": "17O", "quadrupole_coupling_size_MHz": 2.08, "highest_NQR_line_MHz": 0.595}, "O2": {"Vzz_1e21_V_per_m2": 2.8, "asymmetry": 0.96, "isotope": "17O", "quadrupole_coupling_size_MHz": 1.73, "highest_NQR_line_MHz": 0.461}, "O3": {"Vzz_1e21_V_per_m2": -4.34, "asymmetry": 0.55, "isotope": "17O", "quadrupole_coupling_size_MHz": 2.69, "highest_NQR_line_MHz": 0.766}, "O4": {"Vzz_1e21_V_per_m2": -3.6, "asymmetry": 0.8, "isotope": "17O", "quadrupole_coupling_size_MHz": 2.23, "highest_NQR_line_MHz": 0.608}, "O5": {"Vzz_1e21_V_per_m2": -3.81, "asymmetry": 0.41, "isotope": "17O", "quadrupole_coupling_size_MHz": 2.36, "highest_NQR_line_MHz": 0.685}, "O6": {"Vzz_1e21_V_per_m2": 3.81, "asymmetry": 0.98, "isotope": "17O", "quadrupole_coupling_size_MHz": 2.36, "highest_NQR_line_MHz": 0.625}}}, "structure": {"cell": {"a": 4.529, "b": 4.522, "c": 9.808, "beta": 117.08}, "sites": [["Cr", "2a", 0, 0.2366, 0], ["V", "2a", 0.3284, 0.2049, 0.3316], ["V", "2a", 0.6534, 0.3012, 0.6601], ["O", "2a", 0.03, 0.047, 0.8288], ["O", "2a", 0.3158, 0.4525, 0.505], ["O", "2a", 0.3685, 0.0441, 0.1683], ["O", "2a", 0.6349, 0.4422, 0.8236], ["O", "2a", 0.6979, 0.0595, 0.5027], ["O", "2a", 0.9689, 0.449, 0.1673]], "relaxed_in": "r²SCAN+U (U = 1 eV on Cr and 1 eV on V)", "starting_structure": "a guess, made by putting other elements into another crystal's structure, and relaxing or resizing it with learned potentials"}, "ground_state": {"method": "r²SCAN+U", "program": "dft", "energy_above_hull_meV_per_atom": 30, "magnetic_order": "ferromagnetic"}, "notes_on_the_results": {"notes": ["By Löwdin's projections, V1's d orbitals hold 3.18 electrons, and dxy + dx²−y² − (dxz + dyz)/2 − dz² is +0.50, with z along the axis of Vzz; V2's d orbitals hold 3.11 electrons, and dxy + dx²−y² − (dxz + dyz)/2 − dz² is +0.07, with z along the axis of Vzz. These counts move charge from anions to cations, so they compare only between sites with like neighbours, and to about 0.03 electron. A positive imbalance makes Vzz more positive, but uneven p orbitals, which aren't counted, often outweigh it.", "Where the asymmetry is near 1, Vzz's sign and axis say little.", "The remaining notes are on the crystal's structure and ground state.", "The crystal's relaxation began in space group P2_1/c with 18 atoms in the primitive cell, and didn't keep that symmetry.", "The electrons with a U may settle in several states, and this is the lowest that a search found in this cell."]}, "run_times": {"this_property": ["r²SCAN+U single point with electric field gradients (18 atoms, 192 k-points, spin-polarised): 36 s on 16 vCPUs (AMD EPYC).", "r²SCAN+U single point (18 atoms, 192 k-points, spin-polarised): 42 s on 16 vCPUs (AMD EPYC).", "Together these used 21 vCPU-minutes."]}}